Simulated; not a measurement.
{"capacitor": "A film of wurtzite Al₀.₆₇Sc₀.₃₃N (0001), 8 cation planes thick, at the polar bulk's lattice, between Zr-ended ZrN(111) electrodes", "model": "It's a periodic stack at 0 K, which starts as one domain with abrupt, coherent interfaces, though the search may move their outermost anions. One slab of the electrode joins the film's top to the next image's bottom, which shorts the capacitor. The cell's area is 27.6 Å², each plane has 3 of the film's cations, and the electrodes are strained onto it. The alloy is one ordered arrangement, with the same composition in every layer, and its rarer cations in zigzag chains of neighbours across the film, so its gap can differ from a random alloy's. Unless a change is named, the film starts stoichiometric, in whole bilayers. Polarisation is counted from the flat, layered form's, so it points to the metal-polar face.", "method": "Plane-wave PAW DFT in VASP 6.6.1 at 520 eV, with 6 irreducible k-points, Gaussian smearing of 0.15 eV and no spin. For each face the learned potential PET-MAD proposed structures, from a basin-hopping search of the registry and the outermost atoms' places, at one orientation of the electrode. Where it found several low ones, they were ranked by three DFT steps each, in a film of 6 cation planes whose middle was held as in the bulk. The whole stack's atoms and its third cell vector were then relaxed in r²SCAN+rVV10, with PET-MAD proposing the steps. Every other method is a single point on that structure. A barrier is the distance from the Fermi level to the film's band edge, extrapolated to its outermost cations along the straight line of the electrostatic potential at its middle's atoms, whose slope is the field. In a polar (001) fluorite that line is fitted with a tail from each face, which falls to 31% a plane, so its field is the one that the middle would have without the faces' distortions. r²SCAN+rVV10's edges are those of a crystal that repeats the film's middle, on a Γ-centred mesh and without spin–orbit coupling. Each other method's edges are those, moved by its difference from r²SCAN+rVV10 in the bulk. r²SCAN+rVV10, PBEsol, LDA and RPBE, whose gaps are too small, are each self-consistent in the whole stack, as is TASK, whose gap is wider. The values with HSE06's edges keep r²SCAN+rVV10's potential and Fermi level in the stack. The polarisation is the Berry phase of the crystal that repeats the middle, and the displacement field adds the electrons' response to the film's field, by PBEsol's optical permittivity. A layer's offset is null where it lacks a fifth or more of the bulk's anions. A contact is a pair within 1.2 times the sum of its covalent radii, and isn't a bond where anions lie between two metals.", "known_errors": "These ideal interfaces miss our marks against measured ones, which are rough, oxidised and full of defects. Our 52 barriers with HSE06's edges are a mean of 0.6 eV (28%) off, counting three that we couldn't calculate as wholly wrong, and their changes between electrodes 0.47 eV (94%), with 71% of signs right. In GaN the Fermi level always came out too near the valence band, by up to 1.2 eV. In our own tests, HSE06 in the whole stack differed from its edges alone by a mean of 0.15 eV, and by up to 0.7 (25%). An electrode twice as thick moved two stacks' barriers by up to 0.07 eV (3%), and Quantum ESPRESSO matched VASP's PBEsol barriers to a mean of 0.01 eV (under 1%). The barriers' changes on switching also miss our mark. Eight are a mean of 0.7 eV (130%) from measured ones, which is worse than guessing no change. SrRuO₃'s screening length on BaTiO₃ is 2.1 and 3.4 times two measured ones. An electrode twice as thick moved two stacks' changes by 0.05 eV (14 and 10%). Faces of nearly the same energy can have very different barriers, and the search can miss a lower one. Between HfO₂, Hf₀.₅Zr₀.₅O₂ and ZrO₂ on one electrode, beyond the usual shift between those films, 30% of the barriers differed by over 0.25 eV (14% of their mean), and the worst by 2.5 eV, which can reverse the change on switching. So such a difference may come from the face that was found, and not from the film or electrode.", "numerical_checks": "The relaxation took 4 DFT points, and left a largest force of 0.026 eV/Å. A single point with spin ended with no moment over 0.05 µB. A finer k-mesh moves PBEsol's barriers by up to 0.032 eV (1.1% of its gap), and the voltage across the film from -0.400 to -0.384 V (by 4%).", "doubts": ["Some of these results are doubtful; see the notes after them."], "the_film's_bulk": {"lattice": "stress-free", "atoms_in_its_cell": 12, "that_cell's_r²SCAN+rVV10_edges_A": [5.636, 5.657, 4.96], "angles_deg": [90.0, 90.0, 119.9], "gaps_eV": {"r²SCAN+rVV10": 3.28, "PBEsol": 2.8, "LDA": 2.75, "RPBE": 2.94, "TASK": 3.93, "HSE06": 4.2}, "the_polar_phase's_r²SCAN+rVV10_polarisation_across_the_film_uC_per_cm2": 106.3, "its_PBEsol_optical_permittivity": 5.7}, "the_electrodes": {"crystal": "rock-salt ZrN", "face": "Zr-ended ZrN(111)", "r²SCAN+rVV10_bulk_a_b_c_A": [4.577, 4.577, 4.577], "principal_strains_to_fit_the_film_percent": [1.0, 0.5], "atomic_planes": 7, "atoms_in_its_first_plane": {"Zr": 3}}, "on_switching": {"about": "The downward state is the upward one inverted. Each polarity has its own lowest interfaces, so these include any change in their bonding or registry, which a real electrode may not follow. The effective screening length is ε₀ times the barrier's change over the displacement field's, and is negative where that bonding outweighs the imperfect screening.", "either_electrode": {"electron_barrier_with_the_polarisation_pointing_away_less_towards_it_eV": {"r²SCAN+rVV10": 0.44, "PBEsol": 0.4, "LDA": 0.4, "RPBE": 0.41, "TASK": 0.43, "the_methods_agree_in_sign": "yes", "PBEsol_on_a_finer_k-mesh": 0.38}, "r²SCAN+rVV10_effective_screening_length_A": 0.019}}, "polarised_upwards": {"outcome": "It stays polar, with 98% of the bulk's polarisation across its middle.", "between_the_outermost_cation_planes_A": 17.26, "barriers_at_the_bottom_and_top_eV": {"HSE06's edges on r²SCAN+rVV10's line-up": {"for_electrons": [1.14, 0.7], "for_holes": [2.98, 3.42]}, "r²SCAN+rVV10": {"for_electrons": [0.8, 0.36], "for_holes": [2.4, 2.84]}, "PBEsol": {"for_electrons": [0.62, 0.22], "for_holes": [2.1, 2.5]}, "LDA": {"for_electrons": [0.58, 0.18], "for_holes": [2.09, 2.49]}, "RPBE": {"for_electrons": [0.7, 0.29], "for_holes": [2.16, 2.57]}, "TASK": {"for_electrons": [1.06, 0.63], "for_holes": [2.79, 3.22]}, "PBEsol_on_a_finer_k-mesh": {"for_electrons": [0.58, 0.2], "for_holes": [2.13, 2.51]}}, "upward_field_in_the_film_MV_per_cm": {"r²SCAN+rVV10": -2.5, "PBEsol": -2.3, "LDA": -2.3, "RPBE": -2.4, "TASK": -2.5}, "r²SCAN+rVV10_in_the_middle": {"upward_polarisation_of_its_structure_at_no_field_uC_per_cm2": 104.0, "upward_displacement_field_uC_per_cm2": 102.7, "strain_across_the_film_percent": -0.2}, "r²SCAN+rVV10_cation_planes_from_the_bottom": {"height_A": [0.0, 2.49, 4.95, 7.42, 9.9, 12.38, 14.85, 17.26], "cations'_offset_above_their_layer's_anions_A": [0.51, 0.49, 0.49, 0.49, 0.49, 0.49, 0.48, 0.45], "that_offset_in_the_bulk_A": [0.5, 0.5, 0.5, 0.5, 0.5, 0.5, 0.5, 0.5], "states_at_the_Fermi_level_per_eV_and_cation": [0.052, 0.0059, 0.001, 0.00018, 0.00021, 0.001, 0.0046, 0.014], "cations'_mean_Bader_charge_e": [2.19, 2.23, 2.23, 2.23, 2.23, 2.23, 2.22, 1.46]}, "r²SCAN+rVV10_interfaces": {"bottom": {"outermost_cations_to_the_electrode's_first_plane_A": 2.67, "that_plane's_buckling_A": 0.06, "outermost_non-metals'_heights_beyond_those_cations_A": {"N": [0.39, 0.57, 0.57]}, "contacts_from_the_film_to_the_electrode": [{"pair": "N–Zr", "per_nm2": 10.9, "shortest_and_mean_A": [2.12, 2.17]}, {"pair": "Sc–Zr", "per_nm2": 10.9, "shortest_and_mean_A": [3.23, 3.24]}, {"pair": "Al–Zr", "per_nm2": 21.7, "shortest_and_mean_A": [3.26, 3.28]}], "Bader_charge_of_the_electrode's_nearer_half_e_per_nm2": 4.34, "outermost_non-metals'_mean_Bader_charges_e": {"N": -2.15}, "search": "PET-MAD relaxed 192 structures, and DFT tried 3. In J/m² over the chosen one they had 0.04, 0.12, 0.00 in r²SCAN+rVV10, roughly, and -0.27, -0.15, 0.00 on PET-MAD."}, "top": {"outermost_cations_to_the_electrode's_first_plane_A": 2.38, "that_plane's_buckling_A": 0.02, "outermost_non-metals'_heights_beyond_those_cations_A": {"N": [-0.46, -0.46, -0.43]}, "contacts_from_the_film_to_the_electrode": [{"pair": "N–Zr", "per_nm2": 10.9, "shortest_and_mean_A": [2.79, 2.83]}, {"pair": "Al–Zr", "per_nm2": 21.7, "shortest_and_mean_A": [2.94, 2.95]}, {"pair": "Sc–Zr", "per_nm2": 10.9, "shortest_and_mean_A": [3.2, 3.2]}], "Bader_charge_of_the_electrode's_nearer_half_e_per_nm2": 4.05, "outermost_non-metals'_mean_Bader_charges_e": {"N": -2.25}, "search": "Of 192 structures relaxed on PET-MAD, no other was distinct and low enough to try in DFT."}}, "r²SCAN+rVV10_structure": {"formula": "N33Sc8Al16Zr12", "cell_A": [[5.636, 0.0, 0.0], [-2.818, 4.905, 0.0], [-1.901, -0.004, 30.148]], "atoms_x_y_z_A": "Zr -2.79 4.90 -5.24; Zr 0.02 3.27 -5.23; Zr 2.84 1.63 -5.23; N 0.97 4.90 -4.01; N -1.86 3.29 -4.00; N 0.96 1.61 -4.00; Zr -0.92 1.62 -2.68; Zr 1.90 3.28 -2.68; Zr -0.93 4.90 -2.63; N 4.61 1.78 -0.57; N 1.79 3.12 -0.57; N 2.03 0.00 -0.39; Sc 5.57 0.00 -0.03; Al 0.01 3.24 0.01; Al 2.83 1.67 0.01; N 0.09 3.13 1.90; N 2.91 1.79 1.90; N 5.50 0.00 2.17; Sc 1.96 0.00 2.43; Al -0.95 1.69 2.51; Al 1.86 3.22 2.51; N 4.59 1.80 4.39; N 1.78 3.11 4.39; N 2.03 0.00 4.60; Sc 5.56 0.00 4.86; Al 0.01 3.22 5.00; Al 2.83 1.69 5.00; N 0.08 3.12 6.88; N 2.90 1.79 6.88; N 5.48 0.00 7.05; Sc 1.93 0.00 7.35; Al -0.96 1.68 7.46; Al 1.86 3.23 7.46; N 4.61 1.78 9.35; N 1.79 3.13 9.35; N 2.01 0.00 9.53; Sc 5.57 0.00 9.85; Al 0.01 3.23 9.93; Al 2.82 1.68 9.93; N 0.08 3.13 11.81; N 2.90 1.78 11.81; N 5.50 0.00 12.05; Sc 1.96 0.00 12.34; Al -0.96 1.70 12.40; Al 1.86 3.21 12.41; N 4.59 1.81 14.28; N 1.77 3.10 14.28; N 2.04 0.00 14.55; Sc 5.53 0.00 14.73; Al 0.02 3.20 14.91; Al 2.84 1.71 14.91; N 0.10 3.10 16.80; N 2.92 1.81 16.80; N 5.47 0.00 16.84; Sc 1.91 0.00 17.06; Al -0.93 1.64 17.37; Al 1.89 3.27 17.37; Zr 5.63 0.00 19.63; Zr 0.01 3.26 19.65; Zr 2.83 1.64 19.65; N 0.94 1.64 20.96; N 3.76 3.27 20.96; N 0.95 4.90 20.96; Zr 1.88 0.00 22.20; Zr -0.94 1.63 22.21; Zr 1.88 3.27 22.21; N 2.82 1.63 23.54; N 0.00 3.26 23.55; N -2.81 4.90 23.55"}}, "notes_on_the_results": {"doubts": ["In this stack, in PBEsol, LDA and RPBE a band edge at a face is within 0.3 eV of the Fermi level or past it, which may pin those methods there."]}, "run_times": ["r²SCAN+rVV10 relaxation of the film's bulk crystal in VASP (12 atoms): 1,844 s on 32 vCPUs (AMD EPYC).", "r²SCAN+rVV10, PBEsol, LDA, RPBE, TASK band edges of the film's bulk crystal in VASP (12 atoms): 82 s on 32 vCPUs (Intel Xeon).", "HSE06 band edges of the film's bulk crystal in VASP (12 atoms): 927 s on 32 vCPUs (AMD EPYC).", "r²SCAN+rVV10 Berry phases and PBEsol optical permittivity of the film's bulk crystal in VASP (12 atoms): 672 s on 32 vCPUs (AMD EPYC).", "r²SCAN+rVV10 relaxation of an electrode's bulk crystal in VASP (8 atoms): 993 s on 16 vCPUs (AMD EPYC).", "search for an interface's structure with the learned potential PET-MAD, 2 runs (45 atoms): 172 to 180 s each on 32 vCPUs (AMD EPYC).", "first relaxation of a capacitor with the learned potential PET-MAD, 4 runs (57 to 69 atoms): 9 to 31 s each on 8 vCPUs (AMD EPYC).", "r²SCAN+rVV10 relaxation of a capacitor in VASP, with steps from PET-MAD, 4 runs (57 to 69 atoms): 692 to 1,016 s each on 32 vCPUs (AMD EPYC, Intel Xeon).", "r²SCAN+rVV10 single point of a capacitor in VASP, with Bader charges by critic2 (69 atoms): 537 s on 32 vCPUs (AMD EPYC).", "PBEsol, LDA, RPBE single points of a capacitor in VASP (69 atoms): 337 s on 32 vCPUs (AMD EPYC).", "PBEsol single point of a capacitor in VASP (69 atoms): 234 s on 32 vCPUs (AMD EPYC).", "r²SCAN+rVV10 single point of a capacitor with spin in VASP (69 atoms): 1,008 s on 32 vCPUs (AMD EPYC).", "TASK single point of a capacitor in VASP (69 atoms): 372 s on 32 vCPUs (Intel Xeon).", "r²SCAN+rVV10 band edges and Berry phase of a crystal that repeats the film's middle in VASP (12 atoms): 98 s on 32 vCPUs (AMD EPYC)."]}